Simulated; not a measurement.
{"material": "amorphous As₃₂In₅Se₆₃", "nominal_atomic_percent": {"As": 32.0, "In": 5.0, "Se": 63.0}, "how_its_cells_were_made": "A learned potential (a NEP) cooled 6 melts of about 100 atoms (starting temperature 1200 K) at 0.7 K/ps, under 0.3 GPa, and another, PET-MAD, annealed them. VASP, in r²SCAN+rVV10 without spin, then relaxed each glass's atoms and volume at 0 K. The melts were cooled under a load, which was chosen to bring six trial glasses near their measured densities. So fast a quench leaves more disorder than a real glass has, and the composition may really crystallise or unmix.", "cell": "Number 2 of 6. One cell's values scatter about the glass's.", "atoms_in_the_cell": {"As": 33, "In": 5, "Se": 65}, "structure": {"method": "A learned potential's quench, last relaxed in r²SCAN+rVV10 by our DFT code.", "cubic_cell_side_angstrom": 14.535, "positions_angstrom": {"As": [[6.45, 2.94, 3.16], [3.55, 13.45, 9.16], [0.49, 11.74, 10.67], [9.8, 10.84, 12.41], [12.51, 3.14, 12.81], [2.87, 9.26, 1.55], [8.26, 6.61, 1.02], [3.23, 2.65, 8.71], [0.36, 5.58, 2.72], [2.36, 8.74, 11.84], [11.77, 11.37, 5.51], [0.31, 11.9, 0.23], [5.97, 14.31, 9.51], [3.71, 6.89, 0.2], [0.09, 12.4, 7.06], [10.96, 4.04, 7.68], [8.7, 9.4, 3.28], [9.87, 2.07, 1.83], [0.23, 2.44, 1.1], [0.64, 8.55, 8.6], [9.96, 13.92, 11.98], [5.64, 11.24, 2.86], [5.74, 6.21, 8.34], [11.09, 0.67, 5.12], [11.37, 5.3, 2.15], [13.3, 6.07, 6.04], [5.7, 3.37, 11.09], [9.39, 9.41, 14.46], [13.97, 5.24, 9.77], [0.84, 8.63, 4.8], [7.24, 1.39, 13.61], [7.95, 7.86, 6.39], [5.49, 4.05, 6.12]], "In": [[10.9, 6.97, 12.87], [11.89, 13.17, 9.23], [5.79, 10.22, 8.63], [4.73, 12.98, 6.12], [8.4, 8.13, 10.27]], "Se": [[2.2, 12.76, 12.1], [0.08, 3.88, 13.72], [6.87, 8.12, 2.4], [11.33, 0.79, 0.31], [8.35, 9.72, 7.98], [12.56, 12.03, 1.24], [8.19, 6.07, 8.04], [1.62, 13.52, 1.45], [2.94, 0.07, 7.16], [2.28, 0.16, 10.76], [13.82, 12.31, 4.73], [3.86, 9.84, 3.69], [6.34, 0.36, 1.07], [0.14, 9.67, 11.86], [1.52, 7.32, 6.71], [5.11, 1.57, 12.51], [6.89, 13.51, 7.48], [2.21, 7.29, 9.84], [3.91, 10.68, 7.0], [1.98, 3.93, 1.95], [11.62, 8.58, 0.25], [9.8, 1.79, 11.46], [12.74, 10.88, 7.75], [13.38, 3.75, 7.88], [12.02, 5.04, 11.21], [1.61, 0.81, 14.49], [9.39, 13.02, 9.82], [7.43, 10.19, 12.09], [9.3, 0.45, 3.51], [13.01, 12.58, 11.56], [13.61, 1.76, 11.16], [10.31, 13.17, 6.2], [13.07, 7.35, 9.08], [9.14, 5.68, 3.05], [5.38, 5.61, 13.35], [7.26, 10.75, 4.64], [9.14, 11.12, 1.57], [0.65, 10.17, 1.85], [11.67, 3.07, 3.07], [8.59, 6.24, 11.99], [5.93, 11.58, 10.88], [12.61, 14.22, 1.97], [2.17, 7.0, 3.51], [4.9, 13.36, 3.6], [6.63, 4.82, 0.63], [5.3, 4.92, 3.9], [1.7, 7.05, 13.41], [5.66, 2.19, 8.79], [3.55, 4.27, 10.63], [13.69, 14.43, 7.82], [11.57, 1.6, 9.91], [14.38, 4.34, 4.7], [10.91, 5.6, 5.84], [5.55, 7.56, 6.34], [9.99, 1.98, 6.89], [10.85, 9.21, 11.0], [5.06, 8.61, 13.73], [3.1, 3.91, 6.7], [5.64, 7.92, 10.05], [4.75, 1.92, 1.8], [10.62, 4.73, 14.51], [7.85, 13.66, 13.1], [6.22, 1.91, 5.34], [3.89, 10.64, 14.38], [13.13, 7.89, 4.38]]}}, "density": {"method": "The volume that VASP's r²SCAN+rVV10 gave after the learned potential's quench.", "known_error": "It was about 4% under the measured density in 32 chalcogenide glasses and films.", "g_per_cm3": 4.42}, "thermal_conductivity": {"method": "Calculated by the harmonic theory of Allen and Feldman, in r²SCAN+rVV10 without spin, by our plane-wave PAW DFT code. That relaxed the cell's atoms again at its volume, to 0.003 eV/Å, and found its force constants by perturbation theory, at 300 eV and Γ. They were interpolated to 4×4×4 wavevectors, with the long-ranged forces of the Born charges. A mode's diffusivity sums its couplings to the others by the heat flux, and we gave that sum's delta function a Gaussian's standard deviation of 0.36 meV, which is four spacings of the lower half of the modes. The modes have Bose–Einstein statistics, and the structure is frozen at every temperature. Anharmonicity, the long free paths of sound waves, any electrons' heat and a film's interfaces are left out.", "known_error": "It usually reads low, and it failed its check on changes. For about 35 chalcogenide glasses and films at room temperature, it gave a median of about 0.75 of the measured value, and 0.6 to 1.15 for eight in ten. Most bulk selenides read about 0.7, as did Ge₂Sb₂Te₅, the best-measured film, while one laboratory's films and two Te-rich glasses mostly read high. It followed the changes among bulk Ge–Ga–Se glasses, but among like tellurides it did worse than assuming none. Other temperatures are unchecked, and many such glasses soften or crystallise below 600 K.", "cautions": ["Some of these results are doubtful; see the notes after them."], "at_300_k_w_per_m_k": 0.141, "along_x_y_and_z_at_300_k_w_per_m_k": [0.106, 0.142, 0.176], "by_temperature_w_per_m_k": {"100 K": 0.127, "150 K": 0.135, "200 K": 0.139, "250 K": 0.14, "300 K": 0.141, "400 K": 0.143, "500 K": 0.143, "600 K": 0.143}, "notes_on_the_results": {"cautions": ["In this cell, some interpolated modes away from Γ are imaginary, and are left out."]}}, "dielectric_response": {"method": "Perturbation theory in r²SCAN+rVV10 by our DFT code, on one shifted k-point, with the ions' part from the harmonic modes at Γ. One soft mode can dominate that part in a cell.", "known_error": "These weren't checked against measurements, and defect levels in a quenched cell's gap can inflate them. In 99 chalcogenide cells the electronic constant was a median 6% above that of a method in VASP, and the static one 9%.", "electronic_dielectric_constant": 7.91, "static_dielectric_constant": 14.4, "mean_born_charges_e": {"As": 1.79, "In": 2.83, "Se": -1.13}}, "run_times": ["r²SCAN+rVV10 relaxation, perturbation theory with a field and Allen–Feldman sums in our DFT code (103 atoms): 1,547 s on 16 vCPUs (AMD EPYC)."]}